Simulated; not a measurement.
{"formula": "InVF6", "space_group": "R-3", "property": "magnetic ground state among collinear orders", "method": {"name": "r²SCAN+U (U = 1 eV on V)", "program": "dft", "known_error": "On oxides and halides with a U in our tests, it told rightly whether a magnet has a net moment or is an antiferromagnet in 158 of 184, missed measured ordered moments by 0.3 μB on average, and gave an order to 10 of 11 that really have none. Its competing phases and elements may have used any of our builds. Put on one zero, their energies agreed within 0.13 meV per atom in nine of ten, but about one magnetic run in fifty ended in another state."}, "notes": ["The moments are spins alone, and a site's is that within a sphere whose radius is about 0.4 of its atom's shortest bond.", "In our tests on five chlorides and bromides, the gap in r²SCAN with a U was up to 1.5 eV too narrow. We have tested no fluoride, whose gap may be several eV too narrow."], "caution": "Some of these results are doubtful; see the notes after them.", "structure": {"cell": {"a": 5.184, "c": 13.989}, "sites": [["In", "3a", 0, 0, 0], ["V", "3b", 0, 0, 0.5], ["F", "18f", 0.0454, 0.3475, 0.0859]], "relaxed_in": "r²SCAN+U (U = 1 eV on V)", "starting_structure": "a calculated one from the Open Quantum Materials Database"}, "values": {"magnetic_order": "ferromagnetic", "kind_of_order_is_decided_in_this_method": false, "net_moment_μB_per_formula_unit": 2.0, "magnetisation_T": 0.21, "site_moments_μB": {"V": 1.55}, "list_of_orders": [{"order": "parallel spins", "energy_meV_per_magnetic_atom": 0}, {"order": "spins opposed in 2/3 of the V–V pairs at 5.18 Å and 1/3 at 5.54 Å", "energy_meV_per_magnetic_atom": 0.0}, {"order": "spins opposed in 2/3 of the V–V pairs at 5.18 Å and 2/3 at 5.54 Å", "energy_meV_per_magnetic_atom": 0.1}, {"order": "spins opposed in none of the V–V pairs at 5.18 Å and all at 5.54 Å", "energy_meV_per_magnetic_atom": 0.3}]}, "ground_state": {"method": "r²SCAN+U", "program": "dft", "energy_above_hull_meV_per_atom": 1}, "notes_on_the_results": {"notes": ["By their coarse meshes of k-points, the list's energies can be several meV off.", "The lowest orders that were compared lie within 1 meV per magnetic atom of each other, so in this method the crystal would order only below about 10 K, if at all, unless other pairs of spins couple more strongly.", "The magnetic order is undecided, since the lowest states are too close to rank with confidence. One of them has opposed spins and no net moment, and the values are for another.", "This is the lowest state found from five collinear starts. The list's distances and energies, per V, are from rougher runs with fewer k-points, on the structure relaxed from parallel spins. With the full k-points, and relaxed only where that promised a gain, the best other state lies within 0.1 meV per V of it. The list leaves out the state without moments, which lies at +2202.", "The electrons with a U may settle in several states, and this is the lowest that a search found in this cell."]}}